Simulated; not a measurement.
{"film": "amorphous WO₃", "guest": "Pt", "method": "Plane-wave PAW DFT in our DFT code, at Γ, in fixed periodic cells with one added atom of the guest. Many starts were proposed by a learned potential, and r²SCAN found every structure here, with a cutoff of 330 eV, coarse grids and a held total spin. Energies are single points at those structures, with a free spin and the program's search for lower electronic states, in r²SCAN, r²SCAN+rVV10 and PBEsol at 570 eV, and in HSE06 and DD-PBE0 at 510 eV. (The cutoffs are smooth, and the program's warnings quote their upper ends, 10% higher.) Another method may prefer another site, spin or path than r²SCAN's. DD-PBE0 is PBE0 with 1/ε∞ of exact exchange, here 0.29. A full shell with a wide gap was tested for a magnetic state only in r²SCAN. There is no spin–orbit coupling, and no thermal or zero-point term. A cell's highest filled and lowest empty Kohn–Sham levels are given where they lie at the guest, shifted for its images, which can put them outside the gap.", "cells": "The film is modelled by 6 periodic cells, with no surface, which were chosen from 7 for a low energy and a wide gap. First the learned potential PET-MAD-S 1.6 quenched them from the melt at a median rate of about 70 K/ps, with springs to keep hot anions from pairing. r²SCAN, in an earlier build of our DFT code, then aged each by keeping whichever of over 100 local disturbances lowered it, and r²SCAN+rVV10 relaxed it to zero stress. The cells that are wide enough to use are open ones, with large voids and many terminal O. This record uses 2 of them.", "check_against_measurements": "We found no measured energy of solution or charge level to check these against. Ten ions' bonds in silica, two silicate glasses and As₂Se₃ were a mean of 3.7% from those in X-ray absorption, and mostly too long, which missed our mark of 3%. The measured ions have compensating charges nearby, which these lack, and six are in a glass of another composition.", "known_errors": "Cells scatter by a median 0.14 eV, and in 10 trials another seed's first search moved the stablest energy by a mean of 0.15 eV (each about 6% of a typical one), and at worst by 0.65 eV. In cells four times as large, 9 energies at charge +1 moved by a mean of 0.02 eV (about 1%), 16 at +2 by 0.10 eV (2%), and 10 at higher charges by 0.25 eV (5%), and at worst by 0.53 eV. About a tenth of charged sites have a potential that is centred away from the guest, and can be further off. VASP's r²SCAN, at the same structures, differed from 21 energies of solution by a mean of 0.04 eV (1.5%). A search twice as hard found a site over 0.1 eV lower for 16 of 81 charges, and ended that much higher for 3. Real films have rarer and deeper sites, and other defects, than a few small cells do, and their density may differ.", "film_alone": {"atoms_in_a_cell": {"O": 81, "W": 27}, "density_g_per_cm3": 5.0, "gap_at_Γ_eV": {"r²SCAN": 2.71, "r²SCAN+rVV10": 2.71, "PBEsol": 2.35, "HSE06": 3.7, "DD-PBE0": 4.81}}, "definitions": "An energy of solution is that of moving one atom from its own crystal (fcc Pt, relaxed in each semilocal method on a dense mesh), or from the vacuum, to the lowest site found in a cell. Any electrons go to or from the middle of that method's gap. A real contact sets another Fermi level, and each eV higher adds the charge × 1 eV, so a negative energy needn't mean that the metal dissolves. A charge is the whole cell's, and needn't be the guest's oxidation state. Its images are corrected by Kumagai and Oba's scheme. Charges from −1 to +4 were tried. A learned potential relaxed over 100 starts in a cell, in its voids and its bonds, and at each charge r²SCAN relaxed the lowest few and some others. In cell 1 r²SCAN also started from low sites found there for In, Cu and Ag. In cell 2 r²SCAN also started from low sites found there for Ir, Zn and Ga. The guest replaces no atom, so a slow reaction with the film could end lower. A charge has values only if r²SCAN leaves no loose electron, hole or spin in the film in at least half of the cells, though the film's own bonds may take up or give a pair of electrons. A level under 0 or over the gap lies in a band. Two of the film's atoms count as bonded up to 0.33 Å over their covalent radii's sum, unless both are Si, Ge, B or P and they share two or more N, O or C neighbours. A bond is listed as broken or made only if their distance also changes by over 0.5 Å, and a metal's contacts with metals, Si or Ge aren't listed.", "stablest_charge_at_mid-gap": {"r²SCAN": "+2", "r²SCAN+rVV10": "+2", "PBEsol": "+2", "HSE06": "+4"}, "its_mean_energy_of_solution_eV": {"from_its_crystal": {"r²SCAN": -0.98, "r²SCAN+rVV10": -0.74, "PBEsol": -0.56}, "from_the_free_atom": {"r²SCAN": -6.65, "r²SCAN+rVV10": -6.85, "PBEsol": -6.97, "HSE06": -6.94, "DD-PBE0": -7.09}}, "references'_moments_μB": {"the_free_atom": 2.0}, "mean_charge_levels_over_the_valence_edge_eV": {"r²SCAN": {"+4/+2": 1.26, "+2/0": 2.62}, "r²SCAN+rVV10": {"+4/+2": 1.23, "+2/0": 2.6}, "PBEsol": {"+4/+2": 1.09, "+2/0": 2.31}, "HSE06": {"+4/+2": 1.93, "+2/0": 3.48}, "DD-PBE0": {"+4/+2": 2.5, "+2/0": 4.16}}, "methods_agree_on": {"the_stablest_charge": false, "the_sign_from_its_crystal": true, "the_sign_from_the_free_atom": true}, "by_charge": {"0": {"mean_from_its_crystal_eV": {"r²SCAN": 1.54, "r²SCAN+rVV10": 1.75, "PBEsol": 1.71}, "mean_from_the_free_atom_eV": {"r²SCAN": -4.12, "r²SCAN+rVV10": -4.36, "PBEsol": -4.7, "HSE06": -3.53, "DD-PBE0": -3.38}, "r²SCAN_lowest_sites": {"cell 1": {"film's_bonds_changed": {"made": {"W–O": 1}}, "neighbours_Å": "O 1.92, O 1.92, W 2.58", "guest's_Bader_charge_e": 0.4, "cell's_moment_μB": 0, "highest_filled_level": {"over_the_film's_valence_edge_eV": 1.63, "share_on_the_guest": 0.77}, "atoms_within_3.6_Å_of_the_guest_xyz": "O -0.44 -1.42 1.21; O 0.26 1.39 -1.30; W 0.34 1.72 1.89; O -0.68 2.84 0.86; O -0.20 0.36 3.08; O 2.00 1.84 1.57; W -1.21 -1.30 2.82; O -2.13 -1.07 -2.35; O 2.05 -2.53 -1.07; O -3.23 1.24 0.09; W -0.29 2.55 -2.49; O -2.77 -0.38 2.24"}, "cell 2": {"film's_bonds_changed": {"broken": {"W–O": 10}, "made": {"W–O": 7}}, "neighbours_Å": "O 1.95, O 1.96, O 1.98, O 1.99", "guest's_Bader_charge_e": 1.19, "cell's_moment_μB": 2.0}}}, "+2": {"mean_from_its_crystal_eV": {"r²SCAN": -0.98, "r²SCAN+rVV10": -0.74, "PBEsol": -0.56}, "mean_from_the_free_atom_eV": {"r²SCAN": -6.65, "r²SCAN+rVV10": -6.85, "PBEsol": -6.97, "HSE06": -6.79, "DD-PBE0": -6.89}, "r²SCAN_lowest_sites": {"cell 1": {"charge_correction_in_that_eV": 0.28, "film's_bonds_changed": {"broken": {"W–O": 6}, "made": {"W–O": 6}}, "neighbours_Å": "O 1.95, O 1.96, O 1.99, O 1.99", "guest's_Bader_charge_e": 1.22, "cell's_moment_μB": 0, "highest_filled_level": {"over_the_film's_valence_edge_eV": 0.76, "share_on_the_guest": 0.59}, "atoms_within_3.6_Å_of_the_guest_xyz": "O 1.03 -1.07 1.27; O -1.00 0.95 -1.39; O -1.64 -1.11 0.23; O 1.54 1.25 -0.16; O 1.79 -1.97 -2.04; W 3.22 1.18 0.49"}, "cell 2": {"charge_correction_in_that_eV": 0.28, "film's_bonds_changed": {"broken": {"W–O": 2}, "made": {"W–O": 1}}, "neighbours_Å": "O 1.96, O 1.97, O 1.97, O 1.98", "guest's_Bader_charge_e": 1.22, "cell's_moment_μB": 0, "highest_filled_level": {"over_the_film's_valence_edge_eV": 0.75, "share_on_the_guest": 0.53}}}}, "+4": {"mean_from_its_crystal_eV": {"r²SCAN+rVV10": -0.5, "PBEsol": -0.38}, "mean_from_the_free_atom_eV": {"r²SCAN": -6.47, "r²SCAN+rVV10": -6.61, "PBEsol": -6.8, "HSE06": -6.94, "DD-PBE0": -7.09}, "r²SCAN_lowest_sites": {"cell 1": {"charge_correction_in_that_eV": 0.41, "film's_bonds_changed": {"broken": {"W–O": 4}, "made": {"W–O": 4}}, "neighbours_Å": "O 1.77, O 1.94, O 1.97, O 1.97", "guest's_Bader_charge_e": 1.53, "cell's_moment_μB": 2.0, "guest's_Hirshfeld_moment_μB": 0.82, "highest_filled_level": {"over_the_film's_valence_edge_eV": -0.27, "share_on_the_guest": 0.43}, "lowest_empty_level": {"over_the_film's_valence_edge_eV": 1.21, "share_on_the_guest": 0.37}}, "cell 2": {"charge_correction_in_that_eV": 0.48, "film's_bonds_changed": {"broken": {"W–O": 19}, "made": {"W–O": 13}}, "neighbours_Å": "O 1.94, O 1.97, O 1.98, O 1.98, O 1.98, O 2.00", "guest's_Bader_charge_e": 1.87, "cell's_moment_μB": 0}}}}, "charges_with_no_value": {"−1": "In r²SCAN an electron lies in the film, away from the guest, in most or all of the cells.", "+1": "In r²SCAN an electron lies in the film, away from the guest, in most or all of the cells."}, "doubts": ["Some of these results are doubtful; see the notes after them."], "notes_on_the_results": {"doubts": ["At charge 0 in cell 2, in r²SCAN, r²SCAN+rVV10, PBEsol, HSE06 and DD-PBE0, an electron lies in the film, away from the guest.", "At charge 0 in cell 2, the program questions the state or energy in r²SCAN, r²SCAN+rVV10 and PBEsol (unconfirmed_state).", "At charge 0 in cell 2, the film ends 0.09 eV lower in r²SCAN once the guest is taken out again, and that gain isn't counted.", "At charge 0, the cells' sites rank quite differently in HSE06 and DD-PBE0 than in r²SCAN, so the mean there is probably too high, and its levels unsure.", "At charge +2, the cells' sites rank quite differently in HSE06 and DD-PBE0 than in r²SCAN, so the mean there is probably too high, and its levels unsure.", "At charge +3 in cell 1, the film ends 0.56 eV lower in r²SCAN once the guest is taken out again, and that gain isn't counted.", "At charge +4 in cell 1, the program questions the state or energy in PBEsol (unconfirmed_state)."]}, "run_times": ["the guest's starting places, by geometry alone, 2 runs: 5 s each on 4 vCPUs (AMD EPYC 9755).", "relaxations with a learned potential, and not DFT, 24 runs (109 atoms): 3 to 16 s each on one shared H100.", "relaxations at each charge, in r²SCAN at the searches' cutoff, in our DFT code, 2 runs (109 atoms): 394 to 444 s each on one H100.", "relaxations at each charge, in r²SCAN at the searches' cutoff, in our DFT code, 10 runs (109 atoms): 1,014 to 3,575 s each on 4 vCPUs (AMD EPYC 9755).", "relaxations of the film with the guest taken out, in r²SCAN at the searches' cutoff, in our DFT code, 8 runs (108 atoms): 365 to 1,702 s each on 4 vCPUs (AMD EPYC 9755).", "single points in r²SCAN, with the search for lower states, in our DFT code, 8 runs (108 atoms): 115 to 462 s each on 8 vCPUs (AMD EPYC 9755).", "single points in r²SCAN, then r²SCAN+rVV10, then PBEsol, with the search for lower states, in our DFT code, 10 runs (108 to 109 atoms): 149 to 1,259 s each on 8 vCPUs (AMD EPYC, AMD EPYC 9755).", "single points in HSE06, then DD-PBE0, with the search for lower states, in our DFT code, 2 runs (108 atoms): 16 to 29 s each on one H200.", "single points in HSE06, then DD-PBE0, with the search for lower states, in our DFT code, 7 runs (109 atoms): 32 to 76 s each on one H100.", "single points in HSE06, then DD-PBE0, with the search for lower states, in our DFT code (109 atoms): 4,004 s on 16 vCPUs (AMD EPYC 9755).", "the free atom in r²SCAN, in our DFT code (1 atoms): 597 s on 8 vCPUs (Intel Xeon).", "the free atom in r²SCAN+rVV10, in our DFT code (1 atoms): 1,055 s on 8 vCPUs (Intel Xeon).", "the free atom in PBEsol, in our DFT code (1 atoms): 42 s on 8 vCPUs (AMD EPYC).", "the free atom in HSE06, in our DFT code (1 atoms): 280 s on 8 vCPUs (Intel Xeon).", "the free atom in DD-PBE0, in our DFT code (1 atoms): 168 s on 8 vCPUs (AMD EPYC 9755).", "the guest's own crystal, relaxed in r²SCAN, in our DFT code (1 atoms): 18 s on 8 vCPUs (Intel Xeon).", "the guest's own crystal, relaxed in r²SCAN+rVV10, in our DFT code (1 atoms): 19 s on 8 vCPUs (Intel Xeon).", "the guest's own crystal, relaxed in PBEsol, in our DFT code (1 atoms): 13 s on 8 vCPUs (Intel Xeon)."]}